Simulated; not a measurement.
{"series": "Responses to fields and strains: Wurtzites with 2 Ca on cation sites, in a cell of 48 formula units, stress-free", "what_changes": "the host", "about": "These values are gathered from the members' own records, and the series may have further members that aren't given here. A pair of members is compared in the methods that have both. The methods disagree on it if two put it in opposite orders, each by more than any stated margin, and it's otherwise too close to tell if one is within that margin. Signs are counted likewise. A percentage is null where the mean size is within the margin. Agreement between methods doesn't show that they're right.", "quantities": [{"quantity": "the wurtzite phase's static permittivity along c", "methods_and_checks": [{"for": ["ZnO", "Zn0.67Mg0.33O"], "about": "DFT, for one domain at 0 K, from structures that the learned potential PET-MAD proposed. Each functional has its own relaxations. Against measurements, the static permittivity of stress-free cells in r²SCAN+rVV10 had errors of +12 to +18% (2 values) in ZnO and its alloys."}, {"for": ["ZnS"], "about": "DFT, for one domain at 0 K, from structures that the learned potential PET-MAD proposed. Each functional has its own relaxations. This quantity wasn't checked against measurements in BeO or ZnS."}], "members": [{"member": "ZnO", "r²SCAN+rVV10": 9.52, "r²SCAN": 9.65, "PBEsol": 10.7, "LDA": 10.0, "HSE06": 9.1}, {"member": "Zn0.67Mg0.33O", "r²SCAN+rVV10": 8.37, "r²SCAN": 8.45, "PBEsol": 9.11, "LDA": 8.61, "HSE06": 8.19}, {"member": "ZnS", "r²SCAN+rVV10": 8.73, "r²SCAN": 8.83, "PBEsol": 9.28, "LDA": 9.08, "HSE06": 8.67}], "agreement": {"margin": 0.05, "all methods": {"on_each_member's_sign": {"agree": 3, "disagree": 0}, "on_each_pair's_order": {"agree": 3, "disagree": 0}}, "r²SCAN against r²SCAN+rVV10": {"on_each_member's_sign": {"agree": 3, "disagree": 0}, "on_each_pair's_order": {"agree": 3, "disagree": 0}, "mean_difference": 0.103, "mean_absolute_difference_as_percent_of_the_mean_size": 1.2, "mean_absolute_difference_in_changes_between_members_as_percent_of_their_mean_size": 4.3}, "PBEsol against r²SCAN+rVV10": {"on_each_member's_sign": {"agree": 3, "disagree": 0}, "on_each_pair's_order": {"agree": 3, "disagree": 0}, "mean_difference": 0.823, "mean_absolute_difference_as_percent_of_the_mean_size": 9.3, "mean_absolute_difference_in_changes_between_members_as_percent_of_their_mean_size": 54.8}, "LDA against r²SCAN+rVV10": {"on_each_member's_sign": {"agree": 3, "disagree": 0}, "on_each_pair's_order": {"agree": 3, "disagree": 0}, "mean_difference": 0.357, "mean_absolute_difference_as_percent_of_the_mean_size": 4.0, "mean_absolute_difference_in_changes_between_members_as_percent_of_their_mean_size": 20.9}, "HSE06 against r²SCAN+rVV10": {"on_each_member's_sign": {"agree": 3, "disagree": 0}, "on_each_pair's_order": {"agree": 3, "disagree": 0}, "mean_difference": -0.22, "mean_absolute_difference_as_percent_of_the_mean_size": 2.5, "mean_absolute_difference_in_changes_between_members_as_percent_of_their_mean_size": 31.3}}}, {"quantity": "the wurtzite phase's e33, in C/m²", "methods_and_checks": [{"for": ["ZnO", "Zn0.67Mg0.33O"], "about": "DFT, for one domain at 0 K, from structures that the learned potential PET-MAD proposed. Each functional has its own relaxations. Against measurements, the constants e of stress-free cells in r²SCAN+rVV10 had errors of +9 to +43% (3 values) in ZnO and its alloys."}, {"for": ["ZnS"], "about": "DFT, for one domain at 0 K, from structures that the learned potential PET-MAD proposed. Each functional has its own relaxations. This quantity wasn't checked against measurements in BeO or ZnS."}], "members": [{"member": "ZnO", "r²SCAN+rVV10": 1.39, "r²SCAN": 1.32, "PBEsol": 1.29, "LDA": 1.36, "HSE06": 1.22}, {"member": "Zn0.67Mg0.33O", "r²SCAN+rVV10": 1.56, "r²SCAN": 1.48, "PBEsol": 1.47, "LDA": 1.55, "HSE06": 1.4}, {"member": "ZnS", "r²SCAN+rVV10": 0.34, "r²SCAN": 0.27, "PBEsol": 0.28, "LDA": 0.32, "HSE06": 0.25}], "agreement": {"margin": 0.015, "all methods": {"on_each_member's_sign": {"agree": 3, "disagree": 0}, "on_each_pair's_order": {"agree": 3, "disagree": 0}}, "r²SCAN against r²SCAN+rVV10": {"on_each_member's_sign": {"agree": 3, "disagree": 0}, "on_each_pair's_order": {"agree": 3, "disagree": 0}, "mean_difference": -0.0733, "mean_absolute_difference_as_percent_of_the_mean_size": 6.7, "mean_absolute_difference_in_changes_between_members_as_percent_of_their_mean_size": 0.8}, "PBEsol against r²SCAN+rVV10": {"on_each_member's_sign": {"agree": 3, "disagree": 0}, "on_each_pair's_order": {"agree": 3, "disagree": 0}, "mean_difference": -0.0833, "mean_absolute_difference_as_percent_of_the_mean_size": 7.6, "mean_absolute_difference_in_changes_between_members_as_percent_of_their_mean_size": 3.3}, "LDA against r²SCAN+rVV10": {"on_each_member's_sign": {"agree": 3, "disagree": 0}, "on_each_pair's_order": {"agree": 3, "disagree": 0}, "mean_difference": -0.02, "mean_absolute_difference_as_percent_of_the_mean_size": 1.8, "mean_absolute_difference_in_changes_between_members_as_percent_of_their_mean_size": 1.6}, "HSE06 against r²SCAN+rVV10": {"on_each_member's_sign": {"agree": 3, "disagree": 0}, "on_each_pair's_order": {"agree": 3, "disagree": 0}, "mean_difference": -0.14, "mean_absolute_difference_as_percent_of_the_mean_size": 12.8, "mean_absolute_difference_in_changes_between_members_as_percent_of_their_mean_size": 6.6}}}, {"quantity": "the wurtzite phase's d33 with its plane clamped, in pm/V", "methods_and_checks": [{"for": ["ZnO", "Zn0.67Mg0.33O"], "about": "DFT, for one domain at 0 K, from structures that the learned potential PET-MAD proposed. Each functional has its own relaxations. Against measurements, the constants d of stress-free cells in r²SCAN+rVV10 had errors of +71 to +122% (2 values) in ZnO and its alloys."}, {"for": ["ZnS"], "about": "DFT, for one domain at 0 K, from structures that the learned potential PET-MAD proposed. Each functional has its own relaxations. This quantity wasn't checked against measurements in BeO or ZnS."}], "members": [{"member": "ZnO", "r²SCAN+rVV10": 6.79, "r²SCAN": 6.49, "PBEsol": 6.4, "LDA": 6.16, "HSE06": 5.96}, {"member": "Zn0.67Mg0.33O", "r²SCAN+rVV10": 8.78, "r²SCAN": 8.28, "PBEsol": 8.52, "LDA": 8.37, "HSE06": 7.7}, {"member": "ZnS", "r²SCAN+rVV10": 2.48, "r²SCAN": 2.05, "PBEsol": 2.13, "LDA": 2.24, "HSE06": 1.92}], "agreement": {"margin": 0.05, "all methods": {"on_each_member's_sign": {"agree": 3, "disagree": 0}, "on_each_pair's_order": {"agree": 3, "disagree": 0}}, "r²SCAN against r²SCAN+rVV10": {"on_each_member's_sign": {"agree": 3, "disagree": 0}, "on_each_pair's_order": {"agree": 3, "disagree": 0}, "mean_difference": -0.41, "mean_absolute_difference_as_percent_of_the_mean_size": 6.8, "mean_absolute_difference_in_changes_between_members_as_percent_of_their_mean_size": 3.2}, "PBEsol against r²SCAN+rVV10": {"on_each_member's_sign": {"agree": 3, "disagree": 0}, "on_each_pair's_order": {"agree": 3, "disagree": 0}, "mean_difference": -0.333, "mean_absolute_difference_as_percent_of_the_mean_size": 5.5, "mean_absolute_difference_in_changes_between_members_as_percent_of_their_mean_size": 2.1}, "LDA against r²SCAN+rVV10": {"on_each_member's_sign": {"agree": 3, "disagree": 0}, "on_each_pair's_order": {"agree": 3, "disagree": 0}, "mean_difference": -0.427, "mean_absolute_difference_as_percent_of_the_mean_size": 7.1, "mean_absolute_difference_in_changes_between_members_as_percent_of_their_mean_size": 6.2}, "HSE06 against r²SCAN+rVV10": {"on_each_member's_sign": {"agree": 3, "disagree": 0}, "on_each_pair's_order": {"agree": 3, "disagree": 0}, "mean_difference": -0.823, "mean_absolute_difference_as_percent_of_the_mean_size": 13.7, "mean_absolute_difference_in_changes_between_members_as_percent_of_their_mean_size": 8.3}}}, {"quantity": "the wurtzite phase's thickness coupling kt², in %", "methods_and_checks": [{"for": ["ZnO", "Zn0.67Mg0.33O"], "about": "DFT, for one domain at 0 K, from structures that the learned potential PET-MAD proposed. Each functional has its own relaxations. This quantity wasn't checked against measurements in ZnO."}, {"for": ["ZnS"], "about": "DFT, for one domain at 0 K, from structures that the learned potential PET-MAD proposed. Each functional has its own relaxations. This quantity wasn't checked against measurements in BeO or ZnS."}], "members": [{"member": "ZnO", "r²SCAN+rVV10": 10.1, "r²SCAN": 9.1, "PBEsol": 8.0, "LDA": 8.7, "HSE06": 8.3}, {"member": "Zn0.67Mg0.33O", "r²SCAN+rVV10": 15.6, "r²SCAN": 14.1, "PBEsol": 13.4, "LDA": 14.6, "HSE06": 12.9}, {"member": "ZnS", "r²SCAN+rVV10": 1.1, "r²SCAN": 0.7, "PBEsol": 0.7, "LDA": 0.9, "HSE06": 0.6}], "agreement": {"margin": 0.15, "all methods": {"on_each_member's_sign": {"agree": 3, "disagree": 0}, "on_each_pair's_order": {"agree": 3, "disagree": 0}}, "r²SCAN against r²SCAN+rVV10": {"on_each_member's_sign": {"agree": 3, "disagree": 0}, "on_each_pair's_order": {"agree": 3, "disagree": 0}, "mean_difference": -0.967, "mean_absolute_difference_as_percent_of_the_mean_size": 10.8, "mean_absolute_difference_in_changes_between_members_as_percent_of_their_mean_size": 7.6}, "PBEsol against r²SCAN+rVV10": {"on_each_member's_sign": {"agree": 3, "disagree": 0}, "on_each_pair's_order": {"agree": 3, "disagree": 0}, "mean_difference": -1.57, "mean_absolute_difference_as_percent_of_the_mean_size": 17.5, "mean_absolute_difference_in_changes_between_members_as_percent_of_their_mean_size": 12.4}, "LDA against r²SCAN+rVV10": {"on_each_member's_sign": {"agree": 3, "disagree": 0}, "on_each_pair's_order": {"agree": 3, "disagree": 0}, "mean_difference": -0.867, "mean_absolute_difference_as_percent_of_the_mean_size": 9.7, "mean_absolute_difference_in_changes_between_members_as_percent_of_their_mean_size": 8.3}, "HSE06 against r²SCAN+rVV10": {"on_each_member's_sign": {"agree": 3, "disagree": 0}, "on_each_pair's_order": {"agree": 3, "disagree": 0}, "mean_difference": -1.67, "mean_absolute_difference_as_percent_of_the_mean_size": 18.7, "mean_absolute_difference_in_changes_between_members_as_percent_of_their_mean_size": 15.2}}}, {"quantity": "the wurtzite phase's C33, in GPa", "methods_and_checks": [{"for": ["ZnO", "Zn0.67Mg0.33O"], "about": "DFT, for one domain at 0 K, from structures that the learned potential PET-MAD proposed. Each functional has its own relaxations. Against measurements, the stiffness of stress-free cells in r²SCAN+rVV10 had errors of −19 to +14% (5 values) in ZnO and its alloys."}, {"for": ["ZnS"], "about": "DFT, for one domain at 0 K, from structures that the learned potential PET-MAD proposed. Each functional has its own relaxations. This quantity wasn't checked against measurements in BeO or ZnS."}], "members": [{"member": "ZnO", "r²SCAN+rVV10": 205.0, "r²SCAN": 204.0, "PBEsol": 201.0, "LDA": 221.0, "HSE06": 204.0}, {"member": "Zn0.67Mg0.33O", "r²SCAN+rVV10": 177.0, "r²SCAN": 179.0, "PBEsol": 173.0, "LDA": 186.0, "HSE06": 181.0}, {"member": "ZnS", "r²SCAN+rVV10": 136.0, "r²SCAN": 134.0, "PBEsol": 132.0, "LDA": 143.0, "HSE06": 129.0}], "agreement": {"margin": 1.5, "all methods": {"on_each_member's_sign": {"agree": 3, "disagree": 0}, "on_each_pair's_order": {"agree": 3, "disagree": 0}}, "r²SCAN against r²SCAN+rVV10": {"on_each_member's_sign": {"agree": 3, "disagree": 0}, "on_each_pair's_order": {"agree": 3, "disagree": 0}, "mean_difference": -0.333, "mean_absolute_difference_as_percent_of_the_mean_size": 1.0, "mean_absolute_difference_in_changes_between_members_as_percent_of_their_mean_size": 5.8}, "PBEsol against r²SCAN+rVV10": {"on_each_member's_sign": {"agree": 3, "disagree": 0}, "on_each_pair's_order": {"agree": 3, "disagree": 0}, "mean_difference": -4.0, "mean_absolute_difference_as_percent_of_the_mean_size": 2.3, "mean_absolute_difference_in_changes_between_members_as_percent_of_their_mean_size": 0.0}, "LDA against r²SCAN+rVV10": {"on_each_member's_sign": {"agree": 3, "disagree": 0}, "on_each_pair's_order": {"agree": 3, "disagree": 0}, "mean_difference": 10.7, "mean_absolute_difference_as_percent_of_the_mean_size": 6.2, "mean_absolute_difference_in_changes_between_members_as_percent_of_their_mean_size": 13.0}, "HSE06 against r²SCAN+rVV10": {"on_each_member's_sign": {"agree": 3, "disagree": 0}, "on_each_pair's_order": {"agree": 3, "disagree": 0}, "mean_difference": -1.33, "mean_absolute_difference_as_percent_of_the_mean_size": 2.3, "mean_absolute_difference_in_changes_between_members_as_percent_of_their_mean_size": 15.9}}}]}